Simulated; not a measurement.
{"formula": "LiBiSeS", "space_group": "R3m", "property": "refractive index and optical absorption", "method": {"name": "r²SCAN by independent particles, moved to HSE06's gap, without excitons, local fields, phonons or spin–orbit coupling", "program": "dft", "known_error": "In our test on PbTe, whose gap spin–orbit coupling nearly closes, this method falsely made it a solar cell of 28% efficiency."}, "notes": ["If p, d or f levels of Bi form a band edge, spin–orbit coupling mixes them, which can brighten a weak or forbidden transition, though not one that parity forbids, and can shrink the spread between polarisations.", "The onsets share the error of HSE06's gap. In our tests on 56 compounds of Tl, Pb or Bi, HSE06 without spin–orbit coupling missed the measured gap by 0.5 eV on average, and was usually too wide.", "Coordinates of k are in the reciprocal axes of the conventional cell.", "The remaining notes are on the crystal's structure and ground state.", "Without spin–orbit coupling, the gap in r²SCAN of a compound of Pb, Bi or Po can be far wider than the real one, as it is in PbTe and Bi₂Te₃.", "With spin–orbit coupling a gap in r²SCAN is usually too narrow, so it needn't be nearer the real one than the gap without."], "caution": "Some of these results are doubtful; see the notes after them.", "values": {"refractive_index_at_long_wavelengths": 3.21, "electronic_permittivity": 10.3, "refractive_index_at_589_nm": 3.75, "refractive_index_at_589_nm_by_polarisation": {"across c": 3.83, "along c": 3.59}, "birefringence_at_long_wavelengths": 0.122, "birefringence_at_589_nm": 0.232, "abbe_number": null, "onset_of_direct_absorption_at_1_per_μm_eV": 2.25, "onset_above_band_gap_eV": 0.44, "onset_of_direct_absorption_at_10_per_μm_eV": 2.72, "direct_absorption_at_589_nm_per_μm": 0.67, "efficiency_of_an_ideal_solar_cell_0.5_μm_thick_by_direct_absorption_percent": 17.3}, "structure": {"cell": {"a": 4.038, "c": 19.473}, "sites": [["Li", "3a", 0, 0, 0], ["Bi", "3a", 0, 0, 0.4891], ["Se", "3a", 0, 0, 0.2453], ["S", "3a", 0, 0, 0.7372]], "relaxed_in": "r²SCAN", "starting_structure": "a calculated one from the Open Quantum Materials Database"}, "ground_state": {"method": "r²SCAN", "program": "dft", "energy_above_hull_meV_per_atom": 10, "magnetic_order": "none"}, "notes_on_the_results": {"notes": ["Spin–orbit coupling takes much of HSE06's gap, so this spectrum, which lacks it, may be far from the real one.", "Every transition is moved up by 0.22 eV, which makes the least direct gap 1.82 eV, as in HSE06. That is also its band gap, to within 0.02 eV.", "The transition across r²SCAN's least direct gap, at the zone-boundary point k = (0, 0, 1.5), is weak: its Kane energy 2|p|²/m is 0.75 eV, as a mean over polarisations (0.00 across c and 2.3 along c). The first transition at that point whose mean Kane energy is 1 eV or more lies 0.88 eV higher.", "Direct absorption that is under 1 per μm, but can still matter in a thick piece, begins at the least direct gap of 1.82 eV.", "Some polarisation reaches 1 per μm at 1.90 eV, and at 2.41 eV all of them do, a spread of 0.51 eV. By axis, it is first reached at 2.41 eV across c and 1.90 eV along c.", "Up to 9 eV, the mean ε₂, smoothed by 0.1 eV, has peaks of 30 at 3.8 eV, 4.9 at 6.8 eV and 5.4 at 8.7 eV.", "Light of 589 nm lies above the direct gap, so the index there is the real part of a complex one, which we haven't tested and which can change fast with the wavelength. The mean index rises by 0.6253 from 656 to 486 nm, for an Abbe number of 4.4, which doesn't count, since the crystal absorbs at or near those wavelengths.", "Sunlight (AM1.5G) offers 19.3 mA/cm² above the band gap of 1.81 eV, of which a film 500 nm thick on a mirror, with no reflection at its front, absorbs 12.5. With only the radiative loss of a perfect absorber with that gap, a film's efficiency would be 17.3%.", "Spin–orbit coupling, which is left out, narrows the least direct gap by 0.75 eV, and may move the onsets by as much. The absorption at 589 nm could then be much stronger. A solar cell's efficiency could be far from this one."]}, "run_times": {"this_property": ["HSE06 single point with band energies (4 atoms, 108 k-points, bands at 4 k-points): 15 s on 16 vCPUs (Intel Xeon).", "r²SCAN single point with independent-particle optics (4 atoms, 196 k-points, 38 bands, k·p interpolation between the k-points): 19 s on 4 vCPUs (Intel Xeon).", "r²SCAN single point with independent-particle optics (4 atoms, 196 k-points, 1 k-point for the optics, 8 empty bands): 9 s on 4 vCPUs (Intel Xeon).", "Together these used 5.9 vCPU-minutes."]}}